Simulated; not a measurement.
{"material": "Hf0.5Zr0.5O2 with Mg on 3.12% of the cation sites and Ta on 6.25% of the cation sites, stress-free", "series": ["Fluorite oxides with 1 Mg on cation sites and 2 Ta on cation sites, in a cell of 32 formula units, stress-free: the host changes", "Hf0.5Zr0.5O2 with 1 X on cation sites and 2 Ta on cation sites, in a cell of 32 formula units, stress-free: the element X changes", "Hf0.5Zr0.5O2 with n Mg on cation sites and 2n Ta on cation sites, in a cell of 32 formula units, stress-free: the number n changes"], "method": "Plane-wave PAW DFT in our DFT code, with static nuclei, in a neutral periodic cell of 32 formula units, Zr15Hf14Ta2MgO64. Structures were searched with the learned potential PET-MAD, which also proposed the steps, and relaxed on r²SCAN+rVV10's forces at the k-point (¼, ¼, ¼). Values in r²SCAN, PBEsol and LDA are each relaxed again in that functional, on its own lattice, and HSE06's are single points on the r²SCAN+rVV10 structures. Energies, gaps and charges are taken on four k-points that include Γ, after a search for lower electronic states, which also tries spin in the main method, and in the others if the gap is narrow. A gap is between the last filled and the first empty level there, a defect's included. The smooth cutoff is centred at 570 eV, or 510 eV in HSE06. The cell's edges are free and its angles held. The polar phase's long axis is a, its polar and spacer layers alternate along b, and its polar axis is c. Space groups are those of the pure oxides. The starting state was tested for a plateau by relaxing its atoms further, towards 0.001 eV/Å, and then its cell if they moved, and any fall of over 0.5 meV per formula unit was kept. The reversed states and any minimum on a route weren't tested so. The cations are in one fixed quasi-random arrangement. Coordinations are Hoppe's effective ones, with their weighted bond lengths. The dopants' and vacancies' sites aren't searched again in the reversed state, so it can differ in energy. Uniform reversal is a climbing elastic band on which the rows of anions along c are held in step, as is the ions' net shift along a and b. The atoms are otherwise free. A barrier is its top over the starting state. That top wasn't tested for a second unstable direction, so a lower way may lie beside it. The polarisation is half the charge that a reversal moves along c, by Berry phases. Those phases, and the images' and the reversed state's energies, are at (¼, ¼, ¼). The steepest slope is the field along c at which the band's own path would run downhill throughout. Nothing is relaxed in a field, so it only estimates the intrinsic coercive field. Real films switch by nuclei and moving walls, at lower fields. The free path holds no atoms, and its barrier depends on the cell's size. It was searched with PET-MAD, on which its way between the saddles rests. The other methods have only the saddle that is highest in the main one.", "known_errors": ["The checks against measurements give mean differences, for r²SCAN+rVV10 unless another method is named. Our marks were set beforehand. A value's is in brackets, and changes between compositions or stresses have to be within 50% of their size, with 80% going the right way.", "The polarisation by the tetragonal route, against spontaneous ones inferred from Y-doped HfO2 films: 12% off on 3 values (mark 20%). This met our marks.", "That polarisation, against √3 times the remanent one of (111) HfO2 films with Ce, Y or Zr: 2.1 times as large on 5 values (mark 20%); the changes are 46% off; 2 of 2 go the right way. This missed our marks. A remanent value counts only the part of a film that is polar and switches.", "The steepest slope of a uniform reversal's energy against its polarisation, on the route where it's least, against the coercive fields along c of (111) HfO2 films with Ce, Y or Zr: 7.7 times as large on 5 values (mark 50%). This missed our marks. Films switch by nuclei and moving walls.", "Barriers have no measured values. Other dopants weren't checked, nor the effects of vacancies or strain.", "VASP's r²SCAN+rVV10 differs by 4% on 22 barriers (of 74 meV per formula unit on average).", "In undoped crystals, on 24 barriers (of 106 meV per formula unit on average), the differences from the RPA are 5% for r²SCAN+rVV10, 7% for r²SCAN, 5% for PBEsol, 9% for LDA and 12% for HSE06.", "The free path is searched twice, the second time harder, and the lower sound one is kept. ", "Our DFT code warns that the Berry phases' mesh is coarse, but 2×2×4 k-points changed 15 polarisations by 0.3% at most.", "Another quasi-random arrangement of the dopants changed 48 uniform barriers by 11% on average, and 37 meV per formula unit at most."], "starting_state": {"r²SCAN+rVV10": {"a_b_c_A": [5.242, 5.024, 5.053], "volume_per_cation_site_A3": 33.28, "by_element": {"Ta": {"coordination": 6.6, "bond_A": 2.045, "bader_charge_e": 3.04}, "Hf": {"coordination": 6.8, "bond_A": 2.13, "bader_charge_e": 2.73}, "Zr": {"coordination": 6.7, "bond_A": 2.142, "bader_charge_e": 2.69}, "Mg": {"coordination": 6.3, "bond_A": 2.16, "bader_charge_e": 1.78}, "O": {"coordination": 3.4, "bond_A": 2.129, "bader_charge_e": -1.35}}, "mean_anion_shifts_from_fluorite_A": {"tetragonal_along_a": 0.355, "polar_along_c": 0.282, "antipolar_along_c": 0.285}}, "gap_eV": {"r²SCAN+rVV10": 4.16, "HSE06": 5.29}}, "uniform_reversal": {"by the tetragonal structure": {"motion": "The threefold oxygens go back through their fluorite sites, and the same layers end polar.", "barrier_meV_per_formula_unit": {"r²SCAN+rVV10": 58.4, "r²SCAN": 56.7, "PBEsol": 60.0, "LDA": 53.5, "HSE06": 53.6}, "polarisation_uC_per_cm2": {"r²SCAN+rVV10": 53.7, "r²SCAN": 51.6, "PBEsol": 54.3, "LDA": 56.7}, "steepest_slope_as_a_field_there_and_back_MV_per_cm": {"r²SCAN+rVV10": [12.7, 13.9], "r²SCAN": [11.7, 13.0], "PBEsol": [15.7, 14.2], "LDA": [13.3, 14.2]}, "reversed_state's_energy_meV_per_formula_unit": {"r²SCAN+rVV10": -1.1, "r²SCAN": -1.2, "PBEsol": -1.2, "LDA": -1.0}, "r²SCAN+rVV10": {"tetragonal_minimum": "yes", "anions'_mean_travel_against_the_cations_A": 0.566, "effective_charge_of_an_anion_over_that_travel_e": -1.97, "images": {"charge_switched_uC_per_cm2": [0.0, 7.1, 14.2, 22.4, 34.0, 40.6, 50.2, 63.1, 72.4, 83.4, 92.1, 99.7, 107.3], "energy_meV_per_formula_unit": [0.0, 7.7, 25.1, 44.2, 53.6, 52.2, 49.4, 54.2, 58.5, 49.8, 28.4, 7.9, -1.1], "largest_force_left_eV_per_A": 0.03}}, "top": {"r²SCAN+rVV10": {"a_b_c_A": [5.225, 5.059, 5.061], "volume_per_cation_site_A3": 33.44, "by_element": {"Ta": {"coordination": 5.0, "bond_A": 1.967, "bader_charge_e": 3.02}, "Hf": {"coordination": 6.3, "bond_A": 2.125, "bader_charge_e": 2.74}, "Zr": {"coordination": 6.4, "bond_A": 2.136, "bader_charge_e": 2.69}, "Mg": {"coordination": 5.0, "bond_A": 2.09, "bader_charge_e": 1.77}, "O": {"coordination": 3.1, "bond_A": 2.116, "bader_charge_e": -1.35}}, "mean_anion_shifts_from_fluorite_A": {"tetragonal_along_a": 0.308, "polar_along_c": -0.093, "antipolar_along_c": -0.074}}, "gap_eV": {"r²SCAN+rVV10": 4.41, "HSE06": 5.55}}}, "with the layers changing roles": {"motion": "The spacer layers turn polar as the polar ones turn into spacers. Halfway is the Pbcn structure, or the tetragonal one where the antipolar shift vanishes.", "barrier_meV_per_formula_unit": {"r²SCAN+rVV10": 85.2, "r²SCAN": 58.4, "PBEsol": 86.0, "HSE06": 45.0}, "HSE06_along_the_band": {"about": "The r²SCAN+rVV10 top is image 4, where the start is 0. HSE06 was run on each inner image whose r²SCAN+rVV10 energy over the start is positive and exceeds 80% of HSE06's at that top, and its highest counts as its top. Its own path wasn't relaxed.", "energy_by_image_meV_per_formula_unit": {"2": 29.3, "3": 45.0, "4": 41.1, "5": 20.4, "6": 4.5, "7": 16.1, "8": 30.7, "9": 36.3, "10": 24.0}}, "another_way": "In r²SCAN+rVV10 this band keeps an antipolar shift halfway, as the Pbcn structure does. So this route's other values aren't for the lowest way to that state.", "polarisation_uC_per_cm2": {"r²SCAN+rVV10": 53.5, "r²SCAN": 51.5, "PBEsol": 54.2, "LDA": 56.6}, "steepest_slope_as_a_field_there_and_back_MV_per_cm": {"r²SCAN+rVV10": [14.9, 13.5], "r²SCAN": [11.6, 14.3], "PBEsol": [14.8, 13.4]}, "reversed_state's_energy_meV_per_formula_unit": {"r²SCAN+rVV10": -0.9, "r²SCAN": -1.1, "PBEsol": -0.8, "LDA": -0.5}, "no_field": "In LDA the band takes another way, or is too irregular for one.", "antipolar_shift_near_halfway_A": {"r²SCAN+rVV10": 0.39, "r²SCAN": 0.39, "PBEsol": 0.39, "LDA": 0.01}, "r²SCAN+rVV10": {"anions'_mean_travel_against_the_cations_A": 0.564, "effective_charge_of_an_anion_over_that_travel_e": -1.97, "images": {"charge_switched_uC_per_cm2": [0.0, 10.5, 22.2, 33.2, 42.6, 49.7, 53.7, 58.8, 64.2, 74.4, 85.4, 96.7, 107.0], "energy_meV_per_formula_unit": [0.0, 13.6, 47.5, 76.1, 85.3, 78.5, 72.5, 76.0, 79.5, 69.8, 43.6, 13.2, -0.9], "largest_force_left_eV_per_A": 0.04}}, "top": {"r²SCAN+rVV10": {"a_b_c_A": [5.521, 5.002, 5.127], "volume_per_cation_site_A3": 35.4, "by_element": {"Ta": {"coordination": 5.7, "bond_A": 1.987, "bader_charge_e": 3.05}, "Hf": {"coordination": 5.7, "bond_A": 2.081, "bader_charge_e": 2.73}, "Zr": {"coordination": 5.7, "bond_A": 2.096, "bader_charge_e": 2.7}, "Mg": {"coordination": 5.9, "bond_A": 2.102, "bader_charge_e": 1.77}, "O": {"coordination": 2.8, "bond_A": 2.081, "bader_charge_e": -1.35}}, "mean_anion_shifts_from_fluorite_A": {"tetragonal_along_a": 0.485, "polar_along_c": 0.066, "antipolar_along_c": 0.307}}, "gap_eV": {"r²SCAN+rVV10": 4.63, "HSE06": 5.77}}}, "across the cation planes": {"motion": "The threefold oxygens go on through a plane of cations, by the Pbcm structure. That moves charge the opposite way to the other two routes.", "barrier_meV_per_formula_unit": {"r²SCAN+rVV10": 144.3, "r²SCAN": 156.9, "PBEsol": 147.7, "LDA": 144.4, "HSE06": 175.7}, "polarisation_uC_per_cm2": {"r²SCAN+rVV10": 68.1, "r²SCAN": 69.5, "PBEsol": 67.7, "LDA": 67.3}, "steepest_slope_as_a_field_there_and_back_MV_per_cm": {"r²SCAN+rVV10": [15.3, 15.4], "r²SCAN": [16.2, 16.4], "PBEsol": [15.8, 16.0], "LDA": [15.9, 16.0]}, "reversed_state's_energy_meV_per_formula_unit": {"r²SCAN+rVV10": -1.3, "r²SCAN": -1.5, "PBEsol": -1.3, "LDA": -1.0}, "r²SCAN+rVV10": {"anions'_mean_travel_against_the_cations_A": 0.699, "effective_charge_of_an_anion_over_that_travel_e": -2.02, "images": {"charge_switched_uC_per_cm2": [0.0, 8.5, 19.8, 34.1, 50.5, 68.3, 85.6, 101.8, 116.3, 127.6, 136.2], "energy_meV_per_formula_unit": [0.0, 9.2, 39.0, 84.4, 126.8, 144.3, 126.9, 83.8, 37.9, 7.9, -1.3], "largest_force_left_eV_per_A": 0.03}}, "top": {"r²SCAN+rVV10": {"a_b_c_A": [5.264, 4.974, 4.964], "volume_per_cation_site_A3": 32.49, "by_element": {"Ta": {"coordination": 5.8, "bond_A": 2.001, "bader_charge_e": 3.02}, "Hf": {"coordination": 6.1, "bond_A": 2.111, "bader_charge_e": 2.72}, "Zr": {"coordination": 6.2, "bond_A": 2.131, "bader_charge_e": 2.68}, "Mg": {"coordination": 5.7, "bond_A": 2.125, "bader_charge_e": 1.77}, "O": {"coordination": 3.0, "bond_A": 2.099, "bader_charge_e": -1.34}}, "mean_anion_shifts_from_fluorite_A": {"tetragonal_along_a": 0.366, "polar_along_c": 0.623, "antipolar_along_c": 0.623}}, "gap_eV": {"r²SCAN+rVV10": 4.14, "HSE06": 5.21}}}}, "easiest_uniform_route": {"r²SCAN+rVV10": "by the tetragonal structure", "r²SCAN": "by the tetragonal structure or with the layers changing roles (within 2 meV)", "HSE06": "with the layers changing roles", "note": "r²SCAN+rVV10 counts the second band with the layers changing roles. The other methods have only the first bands."}, "lowest_free_path_found": {"search": "PET-MAD relaxed 14 paths, towards 3 reversed states. The one that was kept, by its r²SCAN+rVV10 top, began as the route across the cation planes, taken by single rows of oxygen. It has 4 high summits in PET-MAD, of which r²SCAN+rVV10 refined 1. No path began from the second, lower band with the layers changing roles, which might have led to a lower one.", "barrier_meV_per_formula_unit": {"r²SCAN+rVV10": 49.6, "r²SCAN": 54.3, "PBEsol": 49.8, "LDA": 49.3}, "PET-MAD": {"deepest_well_on_the_way_under_both_polar_states_meV_per_formula_unit": 11}, "r²SCAN+rVV10": {"barrier_eV_per_cell": 1.59, "barrier_over_the_lowest_uniform_one": 0.85, "rows_of_oxygen_at_the_top": {"under a fifth of the way": 4, "on their way": 4, "over four fifths of the way": 0}}, "top": {"r²SCAN+rVV10": {"a_b_c_A": [5.233, 4.998, 5.046], "volume_per_cation_site_A3": 32.99, "by_element": {"Ta": {"coordination": 6.6, "bond_A": 2.042, "bader_charge_e": 3.04}, "Hf": {"coordination": 6.7, "bond_A": 2.128, "bader_charge_e": 2.73}, "Zr": {"coordination": 6.6, "bond_A": 2.14, "bader_charge_e": 2.68}, "Mg": {"coordination": 6.3, "bond_A": 2.157, "bader_charge_e": 1.78}, "O": {"coordination": 3.3, "bond_A": 2.124, "bader_charge_e": -1.35}}, "mean_anion_shifts_from_fluorite_A": {"tetragonal_along_a": 0.351, "polar_along_c": 0.448, "antipolar_along_c": 0.456}}, "gap_eV": {"r²SCAN+rVV10": 4.23, "HSE06": 5.37}}}, "changes": {"from": "Hf0.5Zr0.5O2, stress-free", "the barrier to uniform reversal by the tetragonal structure, in meV per formula unit": {"r²SCAN+rVV10": -3.8, "r²SCAN": -4.4, "PBEsol": 0.8, "LDA": -3.4, "HSE06": -5.8, "methods_agree_on_the_sign": "too close to tell"}, "the barrier to uniform reversal with the layers changing roles, in meV per formula unit": {"r²SCAN+rVV10": -13.1, "r²SCAN": -11.7, "PBEsol": -11.3, "HSE06": -9.3, "methods_agree_on_the_sign": "yes among these, but there is no value in LDA"}, "the barrier to uniform reversal across the cation planes, in meV per formula unit": {"r²SCAN+rVV10": -3.9, "r²SCAN": -4.9, "PBEsol": -4.7, "LDA": -3.9, "HSE06": -5.8, "methods_agree_on_the_sign": "yes"}, "the barrier on the lowest free path found, in meV per formula unit": {"r²SCAN+rVV10": -7.2, "r²SCAN": -7.1, "PBEsol": -6.5, "LDA": -6.6, "methods_agree_on_the_sign": "yes"}, "the polarisation that reverses by the tetragonal structure, in μC/cm²": {"r²SCAN+rVV10": -0.1, "r²SCAN": -0.4, "PBEsol": -0.2, "LDA": 0.0, "methods_agree_on_the_sign": "too close to tell"}, "the polarisation that reverses across the cation planes, in μC/cm²": {"r²SCAN+rVV10": 0.8, "r²SCAN": 1.0, "PBEsol": 0.7, "LDA": 0.6, "methods_agree_on_the_sign": "yes"}}, "r²SCAN+rVV10_structure_at_the_top_by_the_tetragonal_structure": {"cell_A": [[10.45, 0.0, 0.0], [0.0, 10.118, 0.0], [0.0, 0.0, 10.121]], "fractional_positions": {"Ta": "0.9967 0.0092 0.0272; 0.4862 0.4956 0.5237", "Hf": "0.9989 0.0069 0.5239; 0.0076 0.2498 0.7749; 0.9960 0.5016 0.5206; 0.9980 0.7483 0.2749; 0.2419 0.2558 0.5147; 0.2427 0.7456 0.5114; 0.5064 0.2456 0.2761; 0.5032 0.2452 0.7763; 0.4881 0.5038 0.0307; 0.5034 0.7355 0.2818; 0.7548 0.0063 0.7775; 0.7397 0.2481 0.0241; 0.7490 0.2463 0.5244; 0.7385 0.7447 0.0328", "Zr": "0.0077 0.2562 0.2710; 0.9938 0.5075 0.0283; 0.0092 0.7544 0.7738; 0.2537 0.0047 0.2697; 0.2568 0.9983 0.7671; 0.2545 0.2575 0.0278; 0.2519 0.5014 0.7734; 0.2422 0.7404 0.0260; 0.4920 0.9988 0.0239; 0.4906 0.9974 0.5229; 0.5119 0.7457 0.7743; 0.7496 0.9965 0.2795; 0.7525 0.4944 0.2763; 0.7603 0.5056 0.7785; 0.7544 0.7519 0.5320", "Mg": "0.2483 0.5062 0.2716", "O": "0.1467 0.1206 0.1397; 0.1012 0.1225 0.3938; 0.1498 0.1268 0.6446; 0.0940 0.1069 0.8955; 0.0908 0.3624 0.1234; 0.1505 0.3732 0.3830; 0.0903 0.3706 0.6352; 0.1617 0.3545 0.8761; 0.1365 0.6264 0.1528; 0.0919 0.6338 0.4070; 0.1545 0.6269 0.6484; 0.1030 0.6141 0.8966; 0.0802 0.8748 0.1294; 0.1528 0.8698 0.3784; 0.0969 0.8743 0.6340; 0.1655 0.8577 0.8778; 0.3996 0.1357 0.1454; 0.3502 0.1330 0.3939; 0.4009 0.1292 0.6453; 0.3500 0.1342 0.8924; 0.3448 0.3929 0.1392; 0.4112 0.3761 0.3988; 0.3391 0.3860 0.6321; 0.4089 0.3851 0.8868; 0.3970 0.6472 0.1362; 0.3530 0.6270 0.3940; 0.4073 0.6236 0.6401; 0.3532 0.6335 0.8896; 0.3287 0.8980 0.1164; 0.4045 0.8842 0.3737; 0.3440 0.8788 0.6251; 0.4170 0.8922 0.8701; 0.6492 0.1193 0.1496; 0.6003 0.1104 0.3967; 0.6507 0.1291 0.6531; 0.6014 0.1195 0.8990; 0.5927 0.3658 0.1336; 0.6583 0.3520 0.3803; 0.5834 0.3748 0.6292; 0.6602 0.3614 0.8784; 0.6410 0.6178 0.1582; 0.5950 0.6005 0.4079; 0.6547 0.6280 0.6563; 0.6035 0.6188 0.9063; 0.5844 0.8611 0.1348; 0.6548 0.8504 0.3820; 0.5997 0.8731 0.6349; 0.6654 0.8645 0.8857; 0.9012 0.1225 0.1443; 0.8510 0.1279 0.3973; 0.8993 0.1311 0.6473; 0.8519 0.1360 0.8991; 0.8439 0.3769 0.1361; 0.9036 0.3826 0.3857; 0.8379 0.3862 0.6316; 0.9123 0.3912 0.8804; 0.8881 0.6278 0.1516; 0.8458 0.6272 0.3987; 0.9049 0.6293 0.6491; 0.8531 0.6403 0.9010; 0.8389 0.8787 0.1435; 0.9022 0.8794 0.3996; 0.8506 0.8805 0.6528; 0.9179 0.8954 0.8975"}}, "notes_on_the_results": {"doubts": ["In LDA the band with the layers changing roles settled on another way than in r²SCAN+rVV10, so its top (57.0 meV per formula unit) isn't counted as this route's barrier."]}, "run_times": ["tighter r²SCAN+rVV10 relaxations of the phases in our DFT code, 15 runs (96 atoms): 66 to 321 s each on 8 vCPUs (AMD EPYC 9755).", "one route's r²SCAN+rVV10 relaxations and elastic bands in our DFT code, with starts and steps from PET-MAD, 4 runs (96 atoms): 573 to 1,692 s each on 8 vCPUs (AMD EPYC 9755).", "a search for paths with PET-MAD, and its r²SCAN+rVV10 saddles in our DFT code, 2 runs (96 atoms): 1,179 to 1,606 s each on 16 vCPUs (AMD EPYC 9755).", "r²SCAN+rVV10 single points in our DFT code, with a search for lower electronic states and Bader charges (96 atoms): 2,262 s on 8 vCPUs (AMD EPYC 9755).", "the phases, bands and saddle relaxed again in r²SCAN, in our DFT code, with steps from PET-MAD (96 atoms): 2,720 s on 8 vCPUs (AMD EPYC 9755).", "tighter r²SCAN relaxations of the phases in our DFT code (96 atoms): 288 s on 8 vCPUs (AMD EPYC 9755).", "r²SCAN single points in our DFT code, with a search for lower electronic states (96 atoms): 950 s on 8 vCPUs (AMD EPYC 9755).", "the phases, bands and saddle relaxed again in PBEsol, in our DFT code, with steps from PET-MAD (96 atoms): 1,448 s on 8 vCPUs (AMD EPYC 9755).", "tighter PBEsol relaxations of the phases in our DFT code (96 atoms): 196 s on 8 vCPUs (AMD EPYC 9755).", "PBEsol single points in our DFT code, with a search for lower electronic states (96 atoms): 217 s on 8 vCPUs (AMD EPYC 9755).", "the phases, bands and saddle relaxed again in LDA, in our DFT code, with steps from PET-MAD (96 atoms): 2,149 s on 8 vCPUs (AMD EPYC 9755).", "tighter LDA relaxations of the phases in our DFT code (96 atoms): 230 s on 8 vCPUs (AMD EPYC 9755).", "LDA single points in our DFT code, with a search for lower electronic states (96 atoms): 196 s on 8 vCPUs (AMD EPYC 9755).", "HSE06 single points in our DFT code, with a search for lower electronic states, 2 runs (96 atoms): 80 s each on one H100.", "r²SCAN+rVV10 single points in our DFT code, with a search for lower electronic states and Berry phases (96 atoms): 2,415 s on 8 vCPUs (AMD EPYC 9755).", "r²SCAN single points in our DFT code, with a search for lower electronic states and Berry phases (96 atoms): 2,723 s on 8 vCPUs (AMD EPYC 9755).", "PBEsol single points in our DFT code, with a search for lower electronic states and Berry phases (96 atoms): 658 s on 8 vCPUs (AMD EPYC 9755).", "LDA single points in our DFT code, with a search for lower electronic states and Berry phases (96 atoms): 604 s on 8 vCPUs (AMD EPYC 9755).", "r²SCAN+rVV10 single points in our DFT code, with a search for lower electronic states, 3 runs (96 atoms): 190 to 294 s each on 8 vCPUs (AMD EPYC 9755)."]}